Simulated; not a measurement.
{"formula": "BaSr2MnSe4", "space_group": "Cmcm", "property": "refractive index and optical absorption", "method": {"name": "r²SCAN+rVV10 by independent particles, moved to HSE06's gap, without excitons, local fields, phonons or spin–orbit coupling", "program": "dft", "known_error": "We have no test on magnets, and in our tests on 54 other crystals with direct gaps over 1.2 eV, it missed the refractive index measured below the gap by 3% on average."}, "notes": ["In a magnet one shift for all transitions is crude, and those within an ion's own shell, which colour many such crystals, are missing.", "The onsets share the error of HSE06's gap. In our tests on eight chalcogenides of divalent manganese, HSE06 missed the measured gap by 0.3 eV on average, and was about 1 eV too narrow in the one oxide.", "The remaining notes are on the crystal's structure and ground state.", "Without a U, the gap in r²SCAN+rVV10 of a compound with moments on an open d shell can be several times too narrow.", "r²SCAN+rVV10 can choose the wrong magnetic order, or give one to a crystal that really has none."], "structure": {"cell": {"a": 4.357, "b": 14.578, "c": 15.095}, "sites": [["Ba", "4c", 0, 0.1129, 0.25], ["Sr", "8f", 0, 0.3686, 0.0522], ["Mn", "4c", 0, 0.8424, 0.25], ["Se", "4a", 0, 0, 0], ["Se", "4c", 0, 0.4371, 0.25], ["Se", "8f", 0, 0.2688, 0.6249]], "relaxed_in": "r²SCAN+rVV10", "starting_structure": "a calculated one from the Alexandria database"}, "values": {"refractive_index_at_long_wavelengths": 2.24, "electronic_permittivity": 5.02, "refractive_index_at_589_nm": 2.36, "refractive_index_at_589_nm_by_polarisation": {"along a": 2.38, "along b": 2.36, "along c": 2.35}, "birefringence_at_long_wavelengths": 0.024, "birefringence_at_589_nm": 0.025, "abbe_number": 13, "onset_of_direct_absorption_at_1_per_μm_eV": 3.19, "onset_above_band_gap_eV": 0.58, "onset_of_direct_absorption_at_10_per_μm_eV": 3.59, "direct_absorption_at_589_nm_per_μm": 0, "efficiency_of_an_ideal_solar_cell_0.5_μm_thick_by_direct_absorption_percent": 2.6}, "ground_state": {"method": "r²SCAN+rVV10", "program": "dft", "energy_above_hull_meV_per_atom": 39, "magnetic_order": "antiferromagnetic"}, "notes_on_the_results": {"notes": ["Every transition is moved up by 0.72 eV, which makes the least direct gap 2.77 eV, as in HSE06. The band gap in HSE06 is 2.62 eV, and without phonons nothing is absorbed between the two.", "The transition across r²SCAN+rVV10's least direct gap is forbidden or nearly so: its Kane energy 2|p|²/m is under 0.01 eV. The first transition at that point whose mean Kane energy is 1 eV or more lies 0.81 eV higher.", "Direct absorption that is under 1 per μm, but can still matter in a thick piece, begins at the least direct gap of 2.77 eV.", "Some polarisation reaches 1 per μm at 3.12 eV, and at 3.27 eV all of them do, a spread of 0.15 eV. By axis, it is first reached at 3.27 eV along a, 3.24 eV along b and 3.12 eV along c.", "Up to 10 eV, the mean ε₂, smoothed, has a peak of 6.8 at 5.4 eV.", "Sunlight (AM1.5G) offers 4.9 mA/cm² above the band gap of 2.62 eV, of which a film 500 nm thick on a mirror, with no reflection at its front, absorbs 1.2 by direct transitions. With only the radiative loss of a perfect absorber with that gap, a film's efficiency would be 2.6%."]}, "run_times": {"this_property": ["HSE06 single point with band energies (32 atoms, 6 k-points, bands at 7 k-points, spin-polarised): 1.9 min on 32 vCPUs (AMD EPYC).", "r²SCAN+rVV10 single point with independent-particle optics, 2 runs (32 atoms, 48 k-points, spin-polarised): 2.1 min (1 k-point for the optics, 140 empty bands) and 2.1 h (247 empty bands) on 16 vCPUs (AMD EPYC).", "Together these used 35 vCPU-hours."]}}